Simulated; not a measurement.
{"property": "binding energies and charge levels of a defect pair", "host": "monoclinic HfO₂", "formula": "HfO2", "space_group": "P2_1/c", "defect": "C on a site of O next to an interstitial F", "symbol": "C_O–F_i", "method": "The defects' values and the gaps are calculated by DFT, and not measured. The main ones are the hybrid HSE06's, with PBE0's and r²SCAN's beside them where those were obtained. The program is the DFT code, a plane-wave PAW code, at 420 eV, with one mean-value k-point in each supercell. In every functional the cell is held at r²SCAN's lattice, and the host's sites and the distances between them are r²SCAN's. At each charge r²SCAN relaxed many starts in the small cell (sites, bonds made or broken, spins and random moves), and the best of those in the main cell. HSE06 then relaxed the best few at the charges that might be stable, with further starts where a carrier might settle on one atom. PBE0, whose gap is wider, relaxed HSE06's lowest states again. Charged cells have Kumagai and Oba's correction (Phys. Rev. B 89, 195205), by our own code, with the static permittivity. Band edges are the perfect crystal's in the same functional, a hybrid's from a coarse mesh plus r²SCAN's change to a fine one, and they aren't shifted to the measured gap. As a check of the size, r²SCAN's lowest structures were relaxed again in the large cell. There is no spin–orbit coupling, dispersion term or vibrational energy. Each run's spin is collinear and fixed. Open shells with no net spin were tried only on dangling bonds in a covalent crystal, or where some moments had turned over by themselves. Holes on separate anions were mostly tried only with parallel spins, so their net spin is undecided.", "known_error": "Against 60 measured levels of pairs, most of them in Si and none a deep one in an oxide, this method's HSE06 missed by 0.09 eV on average and by at most 0.42, so close levels or spins may be in the wrong order, and 14 of the 60 came out metastable or at or beyond a band's edge. Against 18 measured binding energies HSE06 missed by 0.21 eV on average and by at most 0.74, nearly always binding too strongly. Other functionals' values weren't checked against measurements. Levels in wide-gap oxides and nitrides are probably less sure, since they move with the share of exact exchange. The large cell moved about 95% of r²SCAN's levels and bindings by 0.09 eV or less, though it tends to move a layered host's further. Searching 61 defects again, with three times the random moves, found a lower state in HSE06 for 5 of them, by 0.2 to 0.5 eV, and at 7 of 183 stable charges.", "definitions": "The two parts are nearest neighbours of their kinds of site, and an interstitial lies beside its partner or on an atom beside it. A binding energy is the separate parts' energy less the pair's, so it's positive where they attract. At a fixed charge the parts share it in the cheapest way that their counted states allow, which may leave a hole (h⁺) or an electron (e⁻) to the crystal. At a given Fermi level each has its own stable charge, and electrons come and go at that level. A neutral defect is the lowest of its neutral state and its charged ones with their carriers given to the crystal, at the band's edge or self-trapped. Each charge has the lowest sites, shape and spin that were found for it, so a level may join states on unlike sites. Levels are thermodynamic. Stable charges, structures and unlabelled values are HSE06's. A level at or just beyond an edge is of a localised state, and may lie inside the real gap, above all where HSE06's is too narrow. Another functional's values are for the same charges, from its own valence band, and may lie outside its own gap. They're left out where no such state was obtained in it, or its lowest isn't counted. A state isn't counted if a carrier has over 30% of its weight spread on the far half of the atoms, so shallow, hydrogen-like levels are missing, and such a donor or acceptor shows as charged across the gap. Nor is one in which the host breaks down at an extreme charge, by joining its anions with more holes than the parts bring or by further atoms leaving their sites, though most that have a milder charge's shape do count, as do most pairs with v_O at +2. Such states weren't searched in full. A state's energy is its cell's less the perfect cell's, with its electrons exchanged at the valence band's top and no reservoir for its atoms. Its nearest atoms are in Å from its middle. An atom's moment is the spin in its share of the cell, which can be a neighbour's dangling bond's. A small v is a vacancy.", "notes_with_values_in_HSE06_unless_they_name_another_method": ["Some of these results are doubtful; see the notes after them."], "band_gap_eV": {"HSE06": 5.69, "PBE0": 6.45, "r2SCAN": 4.59}, "binding_energies": {"at_fixed_charge": [{"reaction": "C_O(+6) + F_i(-1) → C_O–F_i(+5)", "doubt": "Undecided, since in HSE06 it would move by +1.4 eV with the rearranged states that aren't counted.", "binding_eV": {"HSE06": 1.51, "PBE0": 1.51, "r2SCAN": 1.45, "r2SCAN_in_the_large_cell": 1.16}}, {"reaction": "C_O(+5) + F_i(-1) → C_O–F_i(+4)", "binding_eV": {"HSE06": 2.89, "r2SCAN": 2.91}}, {"reaction": "C_O(+4) + F_i(-1) → C_O–F_i(+3)", "binding_eV": {"HSE06": 2.42, "PBE0": 2.42, "r2SCAN": 2.41, "r2SCAN_in_the_large_cell": 2.44}}, {"reaction": "C_O(+2) + F_i(-1) → C_O–F_i(+1)", "binding_eV": {"HSE06": 2.25, "PBE0": 2.26, "r2SCAN": 2.31, "r2SCAN_in_the_large_cell": 2.3}}, {"reaction": "C_O(+1) + F_i(-1) → C_O–F_i(0)", "binding_eV": {"HSE06": 1.84, "PBE0": 1.84, "r2SCAN": 1.84, "r2SCAN_in_the_large_cell": 1.83}}, {"reaction": "C_O(0) + F_i(-1) → C_O–F_i(-1)", "binding_eV": {"HSE06": 1.49, "PBE0": 1.49, "r2SCAN": 1.34, "r2SCAN_in_the_large_cell": 1.33}}, {"reaction": "C_O(-2) + F_i(-1) → C_O–F_i(-3)", "binding_eV": {"HSE06": -0.17, "PBE0": -0.17, "r2SCAN": -0.17, "r2SCAN_in_the_large_cell": -0.22}}], "by_fermi_level_in_HSE06": [{"fermi_level": "the host's own trapped hole's", "reaction": "C_O(+6) + F_i(+1) + 2 e⁻ → C_O–F_i(+5)", "doubt": "Undecided, since in HSE06 it would move by +1.1 eV with the rearranged states that aren't counted.", "binding_eV": {"HSE06": -0.08}}, {"fermi_level": "mid-gap", "reaction": "C_O(+3) + F_i(-1) → C_O–F_i(+3) + e⁻", "doubt": "Undecided, since in HSE06 it would move by +1.2 eV with the rearranged states that aren't counted.", "binding_eV": {"HSE06": 2.2}}, {"fermi_level": "the conduction band's bottom", "reaction": "C_O(-2) + F_i(-1) → C_O–F_i(-3)", "binding_eV": {"HSE06": -0.17}}], "between_neutral_defects_in_HSE06": {"binding_eV": {"HSE06": 3.64}, "with_their_carriers_in_the_crystal": []}}, "stable_charges_in_HSE06": [5, 4, 3, 1, 0, -1, -3], "charge_transition_levels": [{"transition": "(+5/+4)", "above_valence_band_eV": {"HSE06": 1.37, "PBE0": 1.75, "r2SCAN": 0.49, "r2SCAN_in_the_large_cell": 0.26}, "below_conduction_band_in_HSE06_eV": 4.31}, {"transition": "(+4/+3)", "above_valence_band_eV": {"HSE06": 1.84, "PBE0": 2.23, "r2SCAN": 1.08, "r2SCAN_in_the_large_cell": 0.99}, "below_conduction_band_in_HSE06_eV": 3.85}, {"transition": "(+3/+1)", "above_valence_band_eV": {"HSE06": 2.87, "PBE0": 3.24, "r2SCAN": 1.98, "r2SCAN_in_the_large_cell": 2.01}, "below_conduction_band_in_HSE06_eV": 2.82}, {"transition": "(+1/0)", "above_valence_band_eV": {"HSE06": 3.2, "PBE0": 3.59, "r2SCAN": 2.47, "r2SCAN_in_the_large_cell": 2.46}, "below_conduction_band_in_HSE06_eV": 2.49}, {"transition": "(0/-1)", "above_valence_band_eV": {"HSE06": 3.42, "PBE0": 3.83, "r2SCAN": 2.8, "r2SCAN_in_the_large_cell": 2.82}, "below_conduction_band_in_HSE06_eV": 2.26}, {"transition": "(-1/-3)", "above_valence_band_eV": {"HSE06": 3.75, "PBE0": 4.13, "r2SCAN": 2.88, "r2SCAN_in_the_large_cell": 2.91}, "below_conduction_band_in_HSE06_eV": 1.94}], "levels_of_metastable_charges_between": [{"transition": "(+3/+2)", "above_valence_band_eV": {"HSE06": 2.88, "PBE0": 3.26, "r2SCAN": 2.04, "r2SCAN_in_the_large_cell": 2.05}, "below_conduction_band_in_HSE06_eV": 2.81}, {"transition": "(+2/+1)", "above_valence_band_eV": {"HSE06": 2.86, "PBE0": 3.23, "r2SCAN": 1.91, "r2SCAN_in_the_large_cell": 1.97}, "below_conduction_band_in_HSE06_eV": 2.83}, {"transition": "(-1/-2)", "above_valence_band_eV": {"HSE06": 4.37, "r2SCAN": 3.35}, "below_conduction_band_in_HSE06_eV": 1.32}, {"transition": "(-2/-3)", "above_valence_band_eV": {"HSE06": 3.13, "r2SCAN": 2.42}, "below_conduction_band_in_HSE06_eV": 2.56}], "parts_alone": {"C_O": {"stable_charges_in_HSE06": [6, 4, 3, 1, -2], "charge_transition_levels": [{"transition": "(+6/+4)", "above_valence_band_eV": {"HSE06": 2.06, "PBE0": 2.44, "r2SCAN": 1.26, "r2SCAN_in_the_large_cell": 1.26}, "below_conduction_band_in_HSE06_eV": 3.62}, {"transition": "(+4/+3)", "above_valence_band_eV": {"HSE06": 2.62, "PBE0": 3.0, "r2SCAN": 1.74, "r2SCAN_in_the_large_cell": 1.76}, "below_conduction_band_in_HSE06_eV": 3.07}, {"transition": "(+3/+1)", "above_valence_band_eV": {"HSE06": 2.87, "PBE0": 3.25, "r2SCAN": 2.06, "r2SCAN_in_the_large_cell": 2.05}, "below_conduction_band_in_HSE06_eV": 2.82}, {"transition": "(+1/-2)", "above_valence_band_eV": {"HSE06": 2.97, "PBE0": 3.36, "r2SCAN": 2.19, "r2SCAN_in_the_large_cell": 2.2}, "below_conduction_band_in_HSE06_eV": 2.72}], "levels_of_metastable_charges_between": [{"transition": "(+6/+5)", "above_valence_band_eV": {"HSE06": 2.76, "r2SCAN": 1.94}, "below_conduction_band_in_HSE06_eV": 2.93}, {"transition": "(+5/+4)", "above_valence_band_eV": {"HSE06": 1.36, "r2SCAN": 0.58}, "below_conduction_band_in_HSE06_eV": 4.32}, {"transition": "(+3/+2)", "above_valence_band_eV": {"HSE06": 2.95, "PBE0": 3.33, "r2SCAN": 2.12, "r2SCAN_in_the_large_cell": 2.11}, "below_conduction_band_in_HSE06_eV": 2.74}, {"transition": "(+2/+1)", "above_valence_band_eV": {"HSE06": 2.79, "PBE0": 3.17, "r2SCAN": 1.99, "r2SCAN_in_the_large_cell": 1.99}, "below_conduction_band_in_HSE06_eV": 2.9}, {"transition": "(+1/0)", "above_valence_band_eV": {"HSE06": 3.08, "PBE0": 3.48, "r2SCAN": 2.31, "r2SCAN_in_the_large_cell": 2.32}, "below_conduction_band_in_HSE06_eV": 2.61}, {"transition": "(0/-1)", "above_valence_band_eV": {"HSE06": 2.87, "PBE0": 3.24, "r2SCAN": 1.99, "r2SCAN_in_the_large_cell": 2.0}, "below_conduction_band_in_HSE06_eV": 2.82}, {"transition": "(-1/-2)", "above_valence_band_eV": {"HSE06": 2.96, "PBE0": 3.36, "r2SCAN": 2.26, "r2SCAN_in_the_large_cell": 2.28}, "below_conduction_band_in_HSE06_eV": 2.73}]}, "F_i": {"stable_charges_in_HSE06": [1, 0, -1], "charge_transition_levels": [{"transition": "(+1/0)", "above_valence_band_eV": {"HSE06": 0.52, "PBE0": 0.9, "r2SCAN": -0.06, "r2SCAN_in_the_large_cell": -0.06}, "below_conduction_band_in_HSE06_eV": 5.17}, {"transition": "(0/-1)", "above_valence_band_eV": {"HSE06": 1.28, "PBE0": 1.66, "r2SCAN": 0.61, "r2SCAN_in_the_large_cell": 0.62}, "below_conduction_band_in_HSE06_eV": 4.41}]}}, "states": [{"method": "HSE06", "charge": 5, "stable_for_fermi_levels_eV": [0.0, 1.37], "net_spin_μB": 0, "structure": "One F lies between the sites, with 3 Hf at 2.21 to 2.39 Å, 7 O at 2.27 to 2.60 Å and 1 C at 2.73 Å. One C lies between the sites, with 3 O at 1.23 to 1.29 Å and 3 Hf at 2.54 to 2.71 Å. A 3-fold site of O is empty, 4.36 Å from the F and 6.29 Å from the C. Those two atoms are 2.73 Å apart.", "energy_eV": {"HSE06": -497.691}, "of_which_Kumagai_Oba_correction_eV": 2.238, "nearest_atoms": ["F 0.76 0.84 0.47", "C 2.68 -1.06 0.07", "O 2.12 -0.44 -0.83", "O 2.25 -2.22 0.39", "O 3.59 -0.48 0.79", "O -5.39 -0.21 -1.35", "Hf 0.16 -1.28 0.27", "Hf -4.73 -1.46 0.26", "Hf -4.20 0.99 -2.58", "O -0.60 2.48 1.41", "Hf 0.12 0.87 2.73", "Hf -1.45 1.45 -0.21", "O -1.31 -0.16 1.15", "O 1.13 -0.85 2.13", "O -2.45 1.87 -2.02", "O -0.56 -0.18 -1.44", "O -0.08 2.51 -1.28", "O 4.55 -0.21 -1.52", "O 2.32 2.92 0.39", "Hf 2.94 -1.82 2.58", "O -3.88 -0.56 1.95", "O -2.93 2.65 0.49", "O -3.01 -0.62 -3.06", "O -2.88 -2.25 0.36", "Hf 3.49 1.48 -0.38", "O 4.40 -2.88 1.39"]}, {"method": "HSE06", "charge": 4, "stable_for_fermi_levels_eV": [1.37, 1.84], "net_spin_μB": 1, "structure": "One C lies between the sites, with 3 O at 1.34 to 1.39 Å and 2 Hf at 2.51 Å. One F lies 0.73 Å from a 3-fold site of O, with 3 Hf at 2.22 to 2.34 Å, 1 C at 2.34 Å and 8 O at 2.45 to 2.84 Å. Those two atoms are 2.35 Å apart. Of the host's other atoms, these have drawn apart: O–Hf from 2.14 to 3.06 Å. Its largest moments, in μB, are 0.50 on C and 0.11 on O.", "energy_eV": {"HSE06": -496.318}, "of_which_Kumagai_Oba_correction_eV": 1.621, "nearest_atoms": ["C -0.77 -0.73 0.50", "F 0.77 0.73 -0.50", "O -0.39 -1.67 -0.39", "O -0.11 -0.70 1.67", "O -2.12 -0.45 0.67", "Hf 1.73 -1.23 -0.83", "Hf -1.36 1.50 -0.49", "Hf 1.21 1.10 1.78", "O 2.65 -0.16 0.80", "Hf -1.96 -1.86 2.39", "O -0.23 3.00 -1.08", "O 0.80 -0.67 -2.63", "O 2.21 2.53 0.64", "O -0.59 1.94 1.45", "O -2.00 -0.04 -1.84", "O 3.16 -0.09 -1.80", "O -0.75 -3.33 1.67", "O 2.63 2.42 -1.98"], "next_state_found": {"method": "HSE06", "higher_by_eV": {"HSE06": 2.21}, "net_spin_μB": 1, "structure": "One F lies between the sites, with 4 Hf at 2.20 to 2.85 Å, 7 O at 2.27 to 2.62 Å and 1 C at 2.67 Å. One C lies between the sites, with 3 O at 1.23 to 1.29 Å and 3 Hf at 2.54 to 2.71 Å. A 3-fold site of O is empty, 4.45 Å from the F and 6.29 Å from the C. Those two atoms are 2.67 Å apart. Its largest moments, in μB, are 0.23 on Hf, 0.20 on Hf and 0.18 on Hf."}}, {"method": "HSE06", "charge": 3, "stable_for_fermi_levels_eV": [1.84, 2.87], "net_spin_μB": 0, "structure": "One F lies 0.75 Å from a 3-fold site of O, with 3 Hf at 2.13 to 2.33 Å, 5 O at 2.46 to 2.67 Å and 1 C at 2.51 Å. One C lies between the sites, with 2 O at 1.28 to 1.32 Å and 3 Hf at 2.21 to 2.79 Å. Those two atoms are 2.51 Å apart.", "energy_eV": {"HSE06": -494.481}, "of_which_Kumagai_Oba_correction_eV": 1.001, "nearest_atoms": ["F 0.19 1.19 -0.34", "C -0.19 -1.19 0.34", "O 0.29 -2.25 0.88", "O -1.32 -1.39 -0.31", "Hf -1.35 2.22 0.74", "Hf 1.83 -0.30 0.16", "O 0.91 -1.02 -1.65", "Hf -0.84 0.04 -2.08", "O 0.35 1.44 -2.78", "O 0.35 3.32 1.05", "O -2.28 1.03 -0.91", "Hf -1.51 -3.35 0.81", "O 2.74 1.12 -1.00", "O -2.42 -1.61 1.92", "O -0.49 1.34 2.44", "O 2.28 1.07 1.63"], "next_state_found": {"method": "HSE06", "higher_by_eV": {"HSE06": 0.26}, "net_spin_μB": 0, "structure": "One O lies between the sites, with 1 C at 1.32 Å, 5 O at 2.20 to 2.84 Å, 2 Hf at 2.29 to 2.33 Å and 1 F at 2.75 Å. One C lies between the sites, with 2 O at 1.32 Å and 3 Hf at 2.30 to 2.73 Å. One F lies 0.90 Å from a 3-fold site of O, with 1 C at 2.20 Å, 3 Hf at 2.21 to 2.43 Å and 8 O at 2.41 to 2.78 Å. A 3-fold site of O is empty, 1.05 Å from the O, 2.30 Å from the C and 3.52 Å from the F."}}, {"method": "HSE06", "charge": 2, "stable_for_fermi_levels_eV": null, "net_spin_μB": 1, "structure": "One F lies 0.92 Å from a 3-fold site of O, with 3 Hf at 2.13 to 2.41 Å, 5 O at 2.41 to 2.75 Å and 1 C at 2.54 Å. One C lies between the sites, with 2 O at 1.39 to 1.42 Å and 3 Hf at 2.27 to 2.79 Å. Those two atoms are 2.54 Å apart. Its largest moments, in μB, are 0.59 on C.", "energy_eV": {"HSE06": -491.6}, "of_which_Kumagai_Oba_correction_eV": 0.493}, {"method": "HSE06", "charge": 1, "stable_for_fermi_levels_eV": [2.87, 3.2], "net_spin_μB": 2, "structure": "One F lies 0.76 Å from a 3-fold site of O, with 3 Hf at 2.18 to 2.51 Å, 5 O at 2.48 to 2.72 Å and 1 C at 2.49 Å. One C lies between the sites, with 1 O at 1.33 Å and 3 Hf at 2.29 to 2.53 Å. Those two atoms are 2.49 Å apart. Its largest moments, in μB, are 1.27 on C, 0.24 on O and 0.10 on Hf.", "energy_eV": {"HSE06": -488.741}, "of_which_Kumagai_Oba_correction_eV": 0.149, "nearest_atoms": ["F -0.23 -0.79 0.93", "C 0.23 0.79 -0.93", "O 0.56 0.54 -2.20", "Hf -1.10 1.21 1.05", "Hf 1.83 -1.48 0.69", "Hf -0.84 -1.17 -1.47", "O 0.69 -3.06 1.33", "O -0.41 0.59 3.02", "Hf 2.37 1.67 -1.95", "O 1.12 3.18 -1.30", "O -2.30 0.05 -0.50", "O -1.79 -2.59 -0.32", "O 0.98 -2.01 -1.17", "O 0.62 2.25 1.37", "O 2.90 0.12 -0.55", "O -1.81 2.65 -0.32", "O -2.69 0.05 2.08", "O -2.21 -2.48 2.29", "O 2.40 0.03 2.05"], "next_state_found": {"method": "HSE06", "higher_by_eV": {"HSE06": 0.08}, "net_spin_μB": 2, "structure": "One C lies on a 3-fold site of O, with 1 O at 1.27 Å and 3 Hf at 2.20 to 2.33 Å. One F lies 0.75 Å from a 3-fold site of O, with 3 Hf at 2.14 to 2.35 Å and 6 O at 2.33 to 2.64 Å. One O lies between the sites, with 1 C at 1.27 Å, 2 Hf at 2.12 to 2.72 Å, 1 F at 2.33 Å and 3 O at 2.59 to 2.66 Å. Its largest moments, in μB, are 1.09 on C, 0.37 on O and 0.10 on Hf."}}, {"method": "HSE06", "charge": 0, "stable_for_fermi_levels_eV": [3.2, 3.42], "net_spin_μB": 1, "structure": "One F lies 0.75 Å from a 3-fold site of O, with 3 Hf at 2.17 to 2.46 Å, 5 O at 2.48 to 2.71 Å and 1 C at 2.54 Å. One C lies between the sites, with 1 O at 1.44 Å and 3 Hf at 2.21 to 2.53 Å. Those two atoms are 2.54 Å apart. Its largest moments, in μB, are 0.67 on C and 0.11 on O.", "energy_eV": {"HSE06": -485.543}, "of_which_Kumagai_Oba_correction_eV": 0, "nearest_atoms": ["F -0.31 -0.78 0.96", "C 0.31 0.78 -0.96", "O 0.53 0.33 -2.30", "Hf -1.15 1.22 1.06", "Hf 1.77 -1.46 0.71", "Hf 2.15 1.61 -1.86", "Hf -0.87 -1.06 -1.42", "O 0.62 -3.03 1.39", "O -0.47 0.60 3.04", "O -2.39 0.09 -0.45", "O -1.86 -2.57 -0.28", "O 1.10 3.33 -1.30", "O 0.91 -2.05 -1.10", "O 2.90 0.09 -0.50", "O 0.55 2.27 1.40", "O -2.75 0.07 2.11", "O -2.27 -2.46 2.34", "O -1.86 2.67 -0.29", "O 2.34 0.06 2.08"], "next_state_found": {"method": "HSE06", "higher_by_eV": {"HSE06": 0.09}, "net_spin_μB": 1, "structure": "One C lies on a 3-fold site of O, with 1 O at 1.36 Å and 3 Hf at 2.15 to 2.28 Å. One F lies 0.75 Å from a 3-fold site of O, with 3 Hf at 2.12 to 2.34 Å and 6 O at 2.35 to 2.65 Å. One O lies between the sites, with 1 C at 1.36 Å, 2 Hf at 2.04 to 2.63 Å, 1 F at 2.35 Å and 3 O at 2.59 to 2.64 Å. Its largest moments, in μB, are 0.56 on C, 0.20 on O and 0.10 on Hf."}}, {"method": "HSE06", "charge": -1, "stable_for_fermi_levels_eV": [3.42, 3.75], "net_spin_μB": 0, "structure": "One C lies on a 4-fold site of O, with 1 O at 1.46 Å and 4 Hf at 2.14 to 2.24 Å. One O lies between the sites, with 1 C at 1.46 Å, 3 Hf at 2.09 to 2.19 Å, 1 F at 2.26 Å and 2 O at 2.32 to 2.44 Å. One F lies 0.97 Å from a 3-fold site of O, with 3 Hf at 2.15 to 2.73 Å and 6 O at 2.26 to 2.78 Å.", "energy_eV": {"HSE06": -482.12}, "of_which_Kumagai_Oba_correction_eV": 0.022, "nearest_atoms": ["C 1.21 0.18 0.54", "O 0.39 -0.61 -0.38", "F -1.61 0.43 -0.16", "Hf 0.24 1.35 -1.09", "Hf 2.39 -1.36 -0.59", "Hf -0.18 -0.96 1.71", "Hf 1.95 1.62 1.95", "Hf -2.75 -1.34 -0.60", "O 0.95 -2.69 0.47", "O -3.89 0.19 0.63", "O 1.88 0.16 -2.15", "O -1.42 2.54 -1.47", "O -1.44 0.49 2.40", "O -3.38 0.12 -2.02", "O 0.86 2.86 0.33", "O 1.30 -2.41 -2.25", "O 0.92 0.12 3.29", "O -1.91 -1.98 1.19", "O -0.61 0.50 -2.84", "Hf -3.08 1.64 2.00", "O -1.45 -2.73 -1.34"], "next_state_found": {"method": "HSE06", "higher_by_eV": {"HSE06": 0.15}, "net_spin_μB": 0, "structure": "One O lies between the sites, with 1 C at 1.43 Å, 5 Hf at 2.11 to 2.88 Å, 1 F at 2.33 Å and 4 O at 2.37 to 2.73 Å. One F lies 0.71 Å from a 3-fold site of O, with 3 Hf at 2.14 to 2.45 Å and 7 O at 2.33 to 2.77 Å. One C lies on a 4-fold site of O, with 1 O at 1.43 Å and 4 Hf at 2.14 to 2.23 Å."}}, {"method": "HSE06", "charge": -2, "stable_for_fermi_levels_eV": null, "net_spin_μB": 1, "structure": "One C lies on a 4-fold site of O, with 4 Hf at 2.15 to 2.29 Å and 4 O at 2.67 to 2.75 Å. One F lies between the sites, with 3 Hf at 2.12 to 2.61 Å and 6 O at 2.26 to 2.65 Å. Those two atoms are 3.12 Å apart. Its largest moments, in μB, are 0.69 on C.", "energy_eV": {"HSE06": -477.752}, "of_which_Kumagai_Oba_correction_eV": 0.218}, {"method": "HSE06", "charge": -3, "stable_for_fermi_levels_eV": [3.75, 5.69], "net_spin_μB": 0, "structure": "One C lies on a 4-fold site of O, with 4 Hf at 2.10 to 2.16 Å and 1 O at 2.65 Å. One F lies between the sites, with 3 Hf at 2.13 to 2.58 Å and 6 O at 2.27 to 2.67 Å. Those two atoms are 3.19 Å apart.", "energy_eV": {"HSE06": -474.625}, "of_which_Kumagai_Oba_correction_eV": 0.583, "nearest_atoms": ["C -1.49 -0.52 -0.20", "F 1.49 0.52 0.20", "Hf -0.84 0.84 1.25", "Hf -3.05 -1.58 0.78", "Hf 2.38 0.50 -1.74", "Hf -0.51 -2.03 -1.37", "Hf -2.62 0.49 -1.74", "Hf 1.90 -1.58 0.76", "O 0.57 -0.57 1.96", "O 1.40 -1.26 -1.32", "O 3.17 2.05 -0.41", "O 3.65 -0.56 -0.17", "O 0.17 2.56 0.57", "O -3.97 -0.93 -1.06", "O 0.71 1.63 -2.10", "O -1.09 -0.60 -2.89", "O -2.11 2.12 -0.45", "O 2.63 2.05 2.23", "O -2.05 -0.60 2.54", "O -2.06 -3.27 -0.38", "Hf 4.19 0.95 1.23", "O 3.11 -0.56 2.44"], "next_state_found": {"method": "HSE06", "higher_by_eV": {"HSE06": 0.13}, "net_spin_μB": 0, "structure": "One F lies between the sites, with 3 Hf at 2.13 to 2.45 Å and 6 O at 2.28 to 2.64 Å. One C lies on a 4-fold site of O, with 4 Hf at 2.10 to 2.16 Å and 2 O at 2.65 to 2.69 Å. Those two atoms are 3.03 Å apart."}}, {"method": "HSE06", "charge": -4, "stable_for_fermi_levels_eV": null, "net_spin_μB": 1, "structure": "One F lies between the sites, with 3 Hf at 2.22 to 2.35 Å, 6 O at 2.34 to 2.82 Å and 1 C at 2.49 Å. One C lies between the sites, with 4 Hf at 2.10 to 2.18 Å, 1 F at 2.49 Å and 2 O at 2.57 to 2.61 Å. Those two atoms are 2.49 Å apart. Of the host's other atoms, these have drawn apart: Hf–O from 2.16 to 2.90 Å. Its largest moments, in μB, are 0.20 on Hf and 0.12 on Hf.", "energy_eV": {"HSE06": -467.45}, "of_which_Kumagai_Oba_correction_eV": 1.047}], "search": {"charges_tried": [-5, -4, -3, -2, -1, 0, 1, 2, 3, 4, 5, 6, 7], "r2SCAN_relaxations_in_the_small_cell": 869, "r2SCAN_relaxations_in_the_main_cell": 95, "HSE06_relaxations": 43}, "host_crystal": {"lattice": "relaxed in r²SCAN", "primitive_cell_Å": ["5.1140 0.0000 -0.0063", "0.0000 5.1815 0.0000", "-0.8642 0.0000 5.2243"], "atoms_Å": ["Hf 0.8923 0.2168 1.5230", "Hf 3.3574 4.9648 3.6950", "Hf 3.7896 2.8075 1.0828", "Hf 0.4602 2.3740 4.1351", "O -0.1845 3.8465 2.7241", "O 4.4343 1.3350 2.4938", "O 4.0022 1.2557 5.1060", "O 0.2476 3.9258 0.1120", "O 1.6318 0.8613 3.4243", "O 2.6180 4.3202 1.7937", "O 2.1859 3.4521 4.4058", "O 2.0639 1.7294 0.8121"], "static_permittivity_in_r2SCAN_xx_yy_zz": [19.8, 18.3, 15.0], "supercells": {"small": {"atoms": 96, "nearest_image_Å": 10.6}, "main": {"atoms": 144, "nearest_image_Å": 12.4, "matrix": [[-1, 2, -1], [1, 2, 1], [2, -1, -1]], "k_point": [0.23, -0.23, -0.208]}, "large": {"atoms": 288, "nearest_image_Å": 15.9}}}, "notes_on_the_results": {"notes_with_values_in_HSE06_unless_they_name_another_method": ["C_O–F_i(+5) is metastable: in r²SCAN the same atoms are 3.04 eV lower as another defect, which isn't counted and wasn't itself searched. There: One F lies 0.37 Å from a 3-fold site of O, with 3 Hf at 2.19 to 2.24 Å, 7 O at 2.49 to 2.77 Å and 1 C at 2.82 Å. One C lies between the sites, with 3 O at 1.28 to 1.29 Å and 2 Hf at 2.48 to 2.78 Å. Those two atoms are 2.82 Å apart.", "C_O–F_i(+5) is metastable: in HSE06 the same atoms are 1.66 eV lower as another defect, which isn't counted and wasn't itself searched. There: One C lies between the sites, with 3 O at 1.27 to 1.30 Å and 2 Hf at 2.50 to 2.84 Å. One F lies 0.51 Å from a 3-fold site of O, with 3 Hf at 2.19 to 2.33 Å, 1 C at 2.27 Å and 7 O at 2.51 to 2.70 Å. Those two atoms are 2.27 Å apart. Of the host's other atoms, these have drawn apart: Hf–O from 2.16 to 3.04 Å and O–Hf from 2.14 to 3.06 Å.", "C_O–F_i(+5) moves, in r²SCAN, by +0.26 eV in the large cell, so its energy isn't converged with the size.", "C_O–F_i(+5) fits a point charge poorly, so its correction may be off by 0.4 eV, by a rough estimate.", "C_O–F_i(+4) is metastable: in r²SCAN the same atoms are 1.20 eV lower as another defect, which isn't counted and wasn't itself searched. There: One C lies between the sites, with 3 O at 1.36 to 1.39 Å and 3 Hf at 2.62 to 2.75 Å. One F lies on a 3-fold site of O, with 3 Hf at 2.21 to 2.33 Å, 7 O at 2.47 to 2.80 Å and 1 C at 2.69 Å. Those two atoms are 2.69 Å apart. Its largest moments, in μB, are 0.60 on C and 0.10 on O.", "C_O–F_i(+3) is metastable: in r²SCAN the same atoms are 1.73 eV lower as another defect, which isn't counted and wasn't itself searched. There: One F lies on a 3-fold site of O, with 3 Hf at 2.14 to 2.33 Å, 5 O at 2.54 to 2.71 Å and 1 C at 2.55 Å. One C lies between the sites, with 2 O at 1.30 to 1.33 Å and 2 Hf at 2.36 to 2.63 Å. Those two atoms are 2.55 Å apart.", "C_O–F_i(+1) is metastable: in r²SCAN the same atoms are 0.49 eV lower as another defect, which isn't counted and wasn't itself searched. There: One F lies 0.41 Å from a 3-fold site of O, with 3 Hf at 2.15 to 2.27 Å, 5 O at 2.47 to 2.66 Å and 1 C at 2.63 Å. One C lies between the sites, with 1 O at 1.33 Å and 3 Hf at 2.28 to 2.70 Å. Those two atoms are 2.63 Å apart.", "C_O–F_i(+1) is metastable: in HSE06 the same atoms are 0.19 eV lower as another defect, which isn't counted and wasn't itself searched. There: One F lies 0.47 Å from a 3-fold site of O, with 3 Hf at 2.16 to 2.37 Å, 1 C at 2.49 Å and 5 O at 2.56 to 2.78 Å. One C lies between the sites, with 1 O at 1.30 Å and 3 Hf at 2.22 to 2.79 Å. Those two atoms are 2.49 Å apart.", "C_O–F_i(-1) has more of the host's atoms off their sites than at -3, so its further carriers may be held by the rearranged host as much as by the defect.", "In HSE06, for Fermi levels from 2.09 to 3.57 eV, the atoms of C_O–F_i are lowest at the charge +2, by up to 1.23 eV, with an atom on or near another's site. That is taken as another defect and isn't counted, so the charges that are given as stable there are only metastable. There: One F lies 0.33 Å from a 3-fold site of O, with 3 Hf at 2.14 to 2.31 Å, 5 O at 2.52 to 2.74 Å and 1 C at 2.56 Å. One C lies between the sites, with 2 O at 1.41 Å and 2 Hf at 2.35 to 2.40 Å. Those two atoms are 2.56 Å apart. Its largest moments, in μB, are 0.61 on C and 0.10 on O.", "In r²SCAN, at some Fermi levels, the atoms of C_O–F_i are lower as another defect of charge +3, which isn't counted. There: One F lies on a 3-fold site of O, with 3 Hf at 2.14 to 2.33 Å, 5 O at 2.54 to 2.71 Å and 1 C at 2.55 Å. One C lies between the sites, with 2 O at 1.30 to 1.33 Å and 2 Hf at 2.36 to 2.63 Å. Those two atoms are 2.55 Å apart.", "C_O–F_i(+7) has a state in which atoms of the host have joined or left their sites, which isn't counted, whether the host or a guest holds the further holes. It would lie under the less positive charges for a Fermi level below 0.38 eV.", "C_O(+6) has more of the host's atoms off their sites than at -2, so its further carriers may be held by the rearranged host as much as by the defect.", "C_O(+6) has a charge correction of 3.3 eV, so its energy is less sure.", "C_O(+6) fits a point charge poorly, so its correction may be off by 0.2 eV, by a rough estimate.", "C_O(+2) has another spin within 0.1 eV, so its spin is undecided.", "F_i(+1) is metastable: in r²SCAN the same atoms are 1.47 eV lower as another defect, which isn't counted and wasn't itself searched. There: One F lies on a 3-fold site of O, with 3 Hf at 2.15 to 2.26 Å and 5 O at 2.34 to 2.71 Å. One O lies 0.82 Å from a 3-fold site of O, with 1 O at 1.47 Å and 3 Hf at 2.15 to 2.41 Å. Those two atoms are 2.34 Å apart.", "F_i(+1) is metastable: in HSE06 the same atoms are 0.35 eV lower as another defect, which isn't counted and wasn't itself searched. There: One O lies between the sites, with 3 O at 2.05 to 2.28 Å, 3 Hf at 2.27 to 2.74 Å and 1 F at 2.35 Å. One F lies on a 3-fold site of O, with 3 Hf at 2.17 to 2.25 Å and 5 O at 2.35 to 2.66 Å. Those two atoms are 2.35 Å apart. Its largest moments, in μB, are 1.19 on O, 0.42 on O, 0.28 on O and 0.12 on O.", "F_i(0) has more of the host's atoms off their sites than at -1, so its further carriers may be held by the rearranged host as much as by the defect.", "In r²SCAN, at some Fermi levels, the atoms of F_i are lower as another defect of charge +2, which isn't counted. There: One O lies between the sites, with 1 O at 1.40 Å and 3 Hf at 2.16 to 2.76 Å. One F lies on a 3-fold site of O, with 3 Hf at 2.16 to 2.29 Å and 6 O at 2.48 to 2.76 Å. Those two atoms are 4.08 Å apart. Its largest moments, in μB, are 0.46 on O, 0.24 on O, 0.13 on O and 0.12 on O.", "In HSE06 the host traps a hole by itself, 0.10 eV from the band's edge, so a further one that a defect holds no more than 0.05 eV deeper isn't counted."]}, "run_times": ["search of many r²SCAN relaxations, four at a time, in the small cell, 17 runs (96 to 97 atoms): 2,297 to 6,236 s each on 16 vCPUs (AMD EPYC).", "r²SCAN relaxation, in the main cell, 96 runs: 79 to 644 s each on 8 vCPUs (AMD EPYC, Intel Xeon).", "HSE06 band edges, in the primitive cell (12 atoms): 17 s on 32 vCPUs (AMD EPYC).", "r²SCAN band edges, in the primitive cell, 2 runs (12 atoms): 8 to 42 s each on 32 vCPUs (AMD EPYC).", "HSE06 relaxation, in the main cell, 44 runs: 7 to 47 s each on one H100.", "r²SCAN relaxation, in the large cell: 94 s on 32 vCPUs (AMD EPYC).", "r²SCAN relaxation, in the large cell, 8 runs: 7 to 15 s each on one H100.", "PBE0 relaxation, in the main cell, 9 runs: 6 to 13 s each on one H100.", "PBE0 band edges, in the primitive cell (12 atoms): 15 s on 32 vCPUs (AMD EPYC)."]}